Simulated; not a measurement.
{"formula": "CuNiSe2", "space_group": "Pc", "property": "plasma frequency and Fermi velocity", "method": {"name": "r²SCAN", "program": "The DFT code and BoltzTraP2 26.3.1", "known_error": "In our tests on 28 metals, its plasma frequencies missed the measured ones by 13% in the median and were mostly too high, most of all in the magnets Fe and FeSn, at 1.7 and 2.6 times the measured."}, "notes": ["BoltzTraP2 interpolated the bands from 1134 irreducible k-points. The sums over the Fermi surface are at 300 K, without spin–orbit coupling. The plasma frequency is Drude's, unscreened. All electrons are taken to have one mean free path λ, which isn't calculated. Correlations that make electrons heavier are left out.", "These are the figures of the magnetic order that is given, and can change much with that order.", "The remaining notes are on the crystal's structure and ground state.", "Without a U, r²SCAN can turn an insulating sulfide or selenide with moments into a metal, as r²SCAN did GaV₄S₈ in our tests, though most such metals had no gap in HSE06 either.", "r²SCAN can give a metal moments that are too large, or that the real one lacks, and can choose the wrong order."], "caution": "The crystal's structure or ground state is in some doubt; see the notes after the results.", "structure": {"cell": {"a": 4.058, "b": 5.995, "c": 5.753, "beta": 106.44}, "sites": [["Cu", "2a", 0, 0.0404, 0], ["Ni", "2a", 0.3463, 0.4614, 0.0995], ["Se", "2a", 0.4275, 0.1902, 0.8074], ["Se", "2a", 0.9203, 0.3341, 0.2987]], "relaxed_in": "r²SCAN", "starting_structure": "a calculated one from the Alexandria database"}, "values": {"plasma_frequency_eV": 3.24, "rms_fermi_velocity_1e5_m_per_s": 3.73, "resistivity_times_mean_free_path_1e-16_ohm_m2": 19.1, "lowest_plasma_frequency_eV": 2.67, "highest_plasma_frequency_eV": 3.95, "resistivity_times_mean_free_path_along_best_axis_1e-16_ohm_m2": 13.8, "resistivity_times_mean_free_path_along_worst_axis_1e-16_ohm_m2": 25.2, "spin_polarisation_of_current_percent": 42}, "ground_state": {"method": "r²SCAN", "program": "dft", "energy_above_hull_meV_per_atom": 80, "magnetic_order": "ferromagnetic", "kind_of_order_is_decided_in_this_method": false}, "notes_on_the_results": {"notes": ["The plasma frequency is 3.95 eV at 12° from [101], 2.98 along b and 2.67 at 9° from [10−1], with a root mean square of 3.24.", "The resistivity times λ is 13.8 × 10⁻¹⁶ Ω m² at 14° from [101], 22.2 along b and 25.2 at 6° from [10−1], with a harmonic mean of 19.1.", "The mean plasma frequency is 2.73 eV for the majority spin and 1.75 eV for the minority spin, which add in squares. In these sums the two spins have 0.24 and 0.25 states per eV and atom, with root-mean-square velocities of 4.51 and 2.80 × 10⁵ m/s. With one relaxation time, the current's spin polarisation is 42%, in favour of the majority spin.", "The remaining notes are on the crystal's structure and ground state.", "Another structure of this formula, one from Alexandria in space group P-1, lies 46 meV per atom below the crystal.", "The magnetic order is undecided, since the lowest states are too close to rank with confidence."]}, "run_times": {"this_property": ["r²SCAN single point with band energies, 6 runs (8 atoms, 720 k-points, spin-polarised): from 59 s (bands at 320 k-points) to 3.3 min (bands at 567 k-points) on 16 vCPUs (Intel Xeon), summing to 11 min.", "BoltzTraP2, band interpolation and Boltzmann transport, 3 runs (8 atoms, 10 bands): from 4 s (165 irreducible k-points) to 8 s (1,134 irreducible k-points) on 4 vCPUs (AMD EPYC), summing to 17 s.", "Together these used 3.1 vCPU-hours."]}}